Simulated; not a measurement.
{"formula": "HfTa5C4", "space_group": "C2/m", "property": "surface energy and work function", "of": {"face": "(0 0 1)", "terminations": ["Ta, with C at 0.42 Å and Ta at 1.04 Å beneath it as cut", "Ta, with Ta at 1.05 Å and C at 1.46 Å beneath it as cut"]}, "method": {"name": "r²SCAN on a slab", "program": "dft", "known_error": "In our r²SCAN tests, work functions were 0.2 eV too low on average and up to 0.7 (37 faces of 16 crystals), and five elements' mean surface energies within 21% of measurement; compounds' are untested."}, "notes": ["The surface stress is rough: in our test on one face of a metal, it went from 0.8 to 1.9 N/m with the mesh and the thickness.", "The cut breaks 37.2 Ta–Ta (3.14 to 3.24 Å), 9.3 Ta–C (2.18 Å) and 4.6 Hf–Ta (3.14 Å) bonds per nm², for the two new faces together.", "The slab's two sides differ, so its energy and stress are their means, and any pair of numbers is in the order of the terminations.", "The slab is bare and stoichiometric. A learned potential (PET-OMat) chose its cut and starting positions, from which r²SCAN relaxed it, with its middle held. A reconstruction may have been missed, and no other thickness was tried.", "The values leave out spin–orbit coupling."], "values": {"mean_surface_energy_J_per_m2": 3.28, "work_function_eV": [4.35, 3.93], "mean_tensile_surface_stress_averaged_over_directions_N_per_m": 1.6, "outer_atoms_move_out_from_slab_middle_A": [{"Ta": -0.1}, {"Ta": -0.11}]}, "structure": {"cell": {"a": 13.739, "b": 3.132, "c": 6.286, "beta": 103.97}, "sites": [["Hf", "2a", 0, 0, 0], ["Ta", "2c", 0, 0, 0.5], ["Ta", "4i", 0.332, 0, 0.672], ["Ta", "4i", 0.3347, 0, 0.1577], ["C", "4i", 0.169, 0, 0.086], ["C", "4i", 0.496, 0, 0.7401]], "relaxed_in": "r²SCAN", "starting_structure": "a calculated one from the Alexandria database", "slab": {"atoms": 30, "thickness_A": 18.3, "surface_cell": {"a": 3.13, "b": 7.05, "gamma": 77.2}}}, "ground_state": {"method": "r²SCAN", "program": "dft", "energy_above_hull_meV_per_atom": 107, "magnetic_order": "none"}, "notes_on_the_results": {"notes": ["Another cut of this face gives 3.11 J/m²."]}, "run_times": {"this_property": ["The learned potential PET-OMat, first guess at the structure, which DFT may not use (10 atoms): 12 s on 4 vCPUs (AMD EPYC).", "The learned potential PET-OMat, screening and relaxations of candidate slabs, 4 runs (at most 112 atoms): from 43 s (1 face) to 4.8 min (17 faces) on 16 vCPUs, summing to 8.2 min.", "r²SCAN relaxation in a fixed cell, 3 runs (cell with vacuum): from 17 s (20 atoms, 72 k-points, 5 steps) to 2.1 min (60 atoms, 30 k-points, 7 steps) on 16 vCPUs, summing to 3.5 min.", "r²SCAN relaxation in a fixed cell (60 atoms, 36 k-points, cell with vacuum, 5 steps): 7 s on one H100 GPU.", "r²SCAN single point, 6 runs: from 44 s (20 atoms, 819 k-points) to 2.0 min (60 atoms, 72 k-points, cell with vacuum) on 16 vCPUs, summing to 7.4 min.", "r²SCAN single point (10 atoms, 1,620 k-points): 2.8 min on 4 vCPUs (Intel Xeon Platinum 8488C).", "r²SCAN single point (20 atoms, 792 k-points): 5 s on one H100 GPU.", "Together these used 5.3 vCPU-hours and 12 s of an H100.", "These runs were for 4 cuts of its faces together."]}}